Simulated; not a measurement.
{"formula": "KCaNdCl6", "space_group": "P-31c", "property": "band gap", "method": {"name": "HSE06, without phonons or spin–orbit coupling", "program": "our DFT code"}, "notes": ["HSE06's band edges were sought on its k-mesh, at points where the ground state's bands lie at or near their edges, and where its own levels pointed to a narrower gap. So a place that symmetry doesn't fix is usually taken from those bands, and is only rough.", "Real 4f levels can lie within the gap, and absorb light below it.", "Coordinates of k are in the reciprocal axes of the conventional cell.", "The remaining notes are on the crystal's structure and ground state.", "Nd is calculated as trivalent, with its 4f electrons held in the core, so their moment and levels are left out. Its PAW file is pslibrary's, regenerated with an added f projector that was set by agreement with VASP."], "structure": {"cell": {"a": 7.155, "c": 12.767}, "sites": [["K", "2b", 0, 0, 0], ["Ca", "2c", "1/3", "2/3", 0.25], ["Nd", "2d", "2/3", "1/3", 0.25], ["Cl", "12i", -0.0017, 0.3651, 0.6312]], "relaxed_in": "r²SCAN+rVV10", "starting_structure": "a calculated one from the Alexandria database"}, "values": {"band_gap_eV": 6.42, "gap_type": "indirect", "valence_top_at": "Γ", "conduction_bottom_at": "M", "least_direct_gap_eV": 6.5, "least_direct_gap_at": "near k = (0.44, 0, 0)"}, "ground_state": {"method": "r²SCAN+rVV10", "program": "our DFT code", "energy_above_hull_meV_per_atom": 60, "band_gap_eV": 5.53, "magnetic_order_without_4f_moments": "none"}, "notes_on_the_results": {"on_the_method": {"known_error": "In our tests on 19 halides to which it gave over 6 eV, HSE06 was 2 eV narrower than the measured gap on average."}}, "run_times": {"this_property": ["Our DFT code, HSE06 single point with band energies (18 atoms, 12 k-points, bands at 4 k-points): 2.3 min on 16 vCPUs (Intel Xeon)."]}}